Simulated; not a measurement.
{"material": "PtBi₂ on 3C-SiC(001)", "family": "contacts to silicon carbide", "design": {"semiconductor": "3C-SiC", "face": "(001)", "contact": "PtBi2"}, "name": "PtBi₂ on 3C-SiC(001)", "semiconductor": "3C-SiC", "semiconductor_face": "(001)", "contact": "PtBi2", "contact_structure": "relaxed from COD 9012345", "contact_space_group": "Pa-3", "spin": "none, so any magnetic order is left out", "terminating_element": null, "segregated_element": null, "method": "Periodic cells of alternating semiconductor and contact, each with two interfaces and its own orientation of the contact, which takes the strain. The learned potential PET-MAD chose each cell's endings and arrangement. Our DFT code then relaxed all but the semiconductor's middle in r²SCAN (PAW, 480 eV). A barrier joins r²SCAN's Fermi level to the bulk's HSE06 band edges through the electrostatic potential in that middle, with spin–orbit coupling in the valence edge. It and the interface energy are means of the cell's two interfaces. The interface energy is against the bulk semiconductor and the strained contact, whose strain energy is the learned potential's, at the chemical potentials given, which are in the middle of any range that is left free, and against the pure element for any added atoms. That with no reservoir has each cell at the potentials that favour it least, of those that the two crystals allow. A relaxation has settled once its forces are under 0.12 eV/Å and the next step promises under 0.03 eV, or once they are under 0.35 eV/Å and two steps have gained under 0.03 eV.", "check_against_measurements": {"summary": "This method failed its comparison with measurements on such contacts. Against 8 published barriers of cleanly laid or reacted contacts on bare 6H-SiC, it was 0.39 eV off (root mean square), and 0.18 eV too high on average. Seven more, on oxygen-covered 3C-SiC, were 0.71 eV too low. Over all 15, the difference between two contacts was 0.51 eV off, which is worse than the 0.41 eV of predicting none, and had the right sign in only 12 of 23 pairs that differ by 0.2 eV or more. Most compounds, and interface energies, are unchecked. The calculated gaps are 0.11 to 0.14 eV under the measured ones in Hara's thesis (Kyoto University). So these values are this method's, and aren't known to be a real contact's.", "properties": {}}, "notes": ["with one cell, the barrier is that of the arrangement found, and another search could give a different one", "every interface is clean and at 0 K; the search lets the outer 3 to 4 Å of each crystal mix, which for a reactive metal can take up most or all of the contact, as that may be only 11 Å thick", "the search is short and can miss the lowest arrangement, and the barriers have no image lowering or band bending", "the k-mesh is shifted to leave out the zone's centre, so states at a band's very edge aren't sampled; a negative barrier means that the Fermi level lies in the band, and its size is rough", "VASP supplied the band edges' small steps from the k-mesh to the true extrema, and the spin–orbit shift"], "electron_barrier_eV": 0.72, "hole_barrier_eV": 1.5, "hse06_band_gap_eV": 2.22, "interface_energy_J_per_m2": 0.92, "interface_energy_with_no_reservoir_J_per_m2": 1.63, "values_are": "means over the cells", "cells_without_a_result": 0, "barrier_standard_error_eV": 0.27, "barrier_standard_error_is": "from the 0.27 eV by which such a contact's cells usually scatter", "chemical_potentials_against_the_elements_eV": {"Si": -0.36, "C": -0.36, "Pt": -0.4, "Bi": -0.2}, "cells": [{"contact_face": "(100)", "contact_strains_percent": [1.7, 1.7], "area_angstrom2": 47.4, "formula": "C50Bi16Pt14Si55", "electron_barrier_eV": 0.72, "hole_barrier_eV": 1.5, "interface_energy_J_per_m2": 0.92, "k_mesh": [4, 4, 1], "largest_force_eV_per_angstrom": 0.049, "relaxation_settled": true, "thickest_mixed_layer_angstrom": 0.0, "contact_atoms": 30, "contact_atoms_over_3.6_angstrom_from_the_semiconductors": 18, "structure_from_the_learned_potential": {"lattice_angstrom": [[3.079, 6.157, 0.0], [-6.157, 3.079, 0.0], [-1.551, 3.799, 39.358]], "species": ["Bi", "Bi", "Bi", "Bi", "Pt", "Pt", "Pt", "Pt", "Si", "Si", "Si", "Si", "Si", "C", "C", "C", "C", "C", "Si", "Si", "Si", "Si", "Si", "C", "C", "C", "C", "C", "Si", "Si", "Si", "Si", "Si", "C", "C", "C", "C", "C", "Si", "Si", "Si", "Si", "Si", "C", "C", "C", "C", "C", "Si", "Si", "Si", "Si", "Si", "C", "C", "C", "C", "C", "Si", "Si", "Si", "Si", "Si", "C", "C", "C", "C", "C", "Si", "Si", "Si", "Si", "Si", "C", "C", "C", "C", "C", "Si", "Si", "Si", "Si", "Si", "C", "C", "C", "C", "C", "Si", "Si", "Si", "Si", "Si", "C", "C", "C", "C", "C", "Si", "Si", "Si", "Si", "Si", "C", "C", "C", "C", "C", "Si", "Si", "Si", "Si", "Si", "Pt", "Pt", "Pt", "Pt", "Bi", "Bi", "Bi", "Bi", "Pt", "Pt", "Bi", "Bi", "Bi", "Bi", "Pt", "Pt", "Bi", "Bi", "Bi", "Bi", "Pt", "Pt"], "cartesian_positions_angstrom": [[-0.552, 6.372, -14.828], [-6.086, 3.121, -14.814], [-2.106, 3.281, -13.423], [-3.959, 5.903, -13.363], [0.02, 7.288, -12.061], [-3.124, 8.126, -12.058], [-0.081, 4.578, -12.041], [0.085, 1.617, -12.032], [-1.547, 7.703, -10.398], [-1.772, 4.626, -10.375], [-4.382, 4.616, -10.365], [-1.526, 1.518, -10.355], [1.509, 4.647, -10.349], [-4.602, 6.172, -9.271], [-1.559, 3.072, -9.274], [-1.57, 6.171, -9.27], [-4.591, 3.073, -9.266], [1.538, 6.162, -9.23], [-0.003, 3.082, -8.197], [-0.019, 6.158, -8.176], [-6.142, 3.086, -8.174], [-3.084, 6.178, -8.157], [-3.074, 3.066, -8.157], [-0.006, 4.616, -7.093], [0.005, 1.548, -7.092], [-3.079, 4.622, -7.081], [-0.006, 7.689, -7.074], [-3.075, 7.71, -7.073], [1.536, 4.623, -5.994], [-1.537, 1.538, -5.994], [-1.54, 4.617, -5.99], [-4.618, 4.623, -5.99], [-1.54, 7.699, -5.981], [-4.618, 3.084, -4.898], [1.538, 3.083, -4.902], [1.539, 6.159, -4.901], [-1.539, 3.077, -4.902], [-1.539, 6.156, -4.898], [0.0, 6.157, -3.81], [-3.079, 3.079, -3.81], [-3.079, 6.157, -3.81], [0.0, 0.0, -3.81], [0.0, 3.079, -3.81], [-3.079, 1.539, -2.721], [-3.079, 4.618, -2.721], [-3.079, 7.696, -2.721], [0.0, 1.539, -2.721], [0.0, 4.618, -2.721], [1.539, 4.618, -1.633], [-1.539, 1.539, -1.633], [-1.539, 4.618, -1.633], [-1.539, 7.696, -1.633], [-4.618, 4.618, -1.633], [1.539, 6.157, -0.544], [-1.539, 3.079, -0.544], [-1.539, 6.157, -0.544], [-4.618, 3.079, -0.544], [1.539, 3.079, -0.544], [-3.079, 6.157, 0.544], [0.0, 0.0, 0.544], [0.0, 3.079, 0.544], [0.0, 6.157, 0.544], [-3.079, 3.079, 0.544], [-3.079, 7.696, 1.633], [0.0, 1.539, 1.633], [0.0, 4.618, 1.633], [-3.079, 1.539, 1.633], [-3.079, 4.618, 1.633], [-1.539, 4.618, 2.721], [-1.539, 7.696, 2.721], [-4.618, 4.618, 2.721], [1.539, 4.618, 2.721], [-1.539, 1.539, 2.721], [-1.539, 6.157, 3.81], [-4.618, 3.079, 3.81], [1.539, 3.079, 3.81], [1.539, 6.157, 3.81], [-1.539, 3.079, 3.81], [0.0, 3.078, 4.9], [0.001, 6.154, 4.901], [-3.078, 3.076, 4.899], [-3.078, 6.155, 4.899], [-0.0, 0.0, 4.9], [-3.078, 4.613, 5.987], [-3.078, 7.695, 5.988], [0.001, 1.541, 5.991], [0.001, 7.693, 5.992], [-0.001, 4.615, 5.994], [-1.541, 7.695, 7.078], [-4.614, 4.615, 7.078], [1.542, 4.61, 7.08], [-1.544, 4.611, 7.082], [-1.537, 1.539, 7.083], [-1.562, 6.154, 8.164], [1.552, 6.151, 8.166], [-4.606, 3.079, 8.171], [-4.618, 6.147, 8.177], [-1.536, 3.078, 8.186], [-0.012, 6.148, 9.215], [-6.136, 3.069, 9.261], [0.008, 3.058, 9.277], [-3.075, 3.091, 9.277], [-3.093, 6.156, 9.282], [0.005, 4.622, 10.306], [-0.01, 7.676, 10.301], [0.016, 1.507, 10.375], [-3.077, 7.693, 10.375], [-3.095, 4.64, 10.41], [-1.571, 1.282, 11.411], [-1.491, 4.627, 11.426], [-1.516, 7.679, 11.419], [1.518, 4.868, 11.46], [-4.64, 4.633, 11.558], [-1.596, 2.969, 13.043], [-1.089, 6.165, 13.135], [1.107, 3.295, 13.152], [-4.398, 2.898, 13.249], [-3.106, 4.991, 14.513], [-0.608, 0.717, 14.34], [1.062, 4.453, 15.968], [-1.085, 7.541, 15.875], [-1.595, 1.067, 16.938], [-3.159, 5.835, 17.071], [-5.064, 3.824, 17.676], [-1.336, 3.765, 17.737], [0.206, 6.884, 19.398], [-3.586, 7.009, 19.493], [-4.703, 2.699, 20.246], [-0.121, 4.216, 20.228], [-0.44, 1.545, 21.017], [-2.776, 4.554, 21.069], [-1.28, 7.729, 22.819], [0.976, 4.616, 22.781], [-1.659, 1.173, 23.461], [-3.212, 5.788, 23.51]]}, "structure_relaxed_in_r2scan": {"lattice_angstrom": [[3.079, 6.157, 0.0], [-6.157, 3.079, 0.0], [-1.407, 3.75, 39.39]], "species": ["Bi", "Bi", "Bi", "Bi", "Pt", "Pt", "Pt", "Pt", "Si", "Si", "Si", "Si", "Si", "C", "C", "C", "C", "C", "Si", "Si", "Si", "Si", "Si", "C", "C", "C", "C", "C", "Si", "Si", "Si", "Si", "Si", "C", "C", "C", "C", "C", "Si", "Si", "Si", "Si", "Si", "C", "C", "C", "C", "C", "Si", "Si", "Si", "Si", "Si", "C", "C", "C", "C", "C", "Si", "Si", "Si", "Si", "Si", "C", "C", "C", "C", "C", "Si", "Si", "Si", "Si", "Si", "C", "C", "C", "C", "C", "Si", "Si", "Si", "Si", "Si", "C", "C", "C", "C", "C", "Si", "Si", "Si", "Si", "Si", "C", "C", "C", "C", "C", "Si", "Si", "Si", "Si", "Si", "C", "C", "C", "C", "C", "Si", "Si", "Si", "Si", "Si", "Pt", "Pt", "Pt", "Pt", "Bi", "Bi", "Bi", "Bi", "Pt", "Pt", "Bi", "Bi", "Bi", "Bi", "Pt", "Pt", "Bi", "Bi", "Bi", "Bi", "Pt", "Pt"], "cartesian_positions_angstrom": [[-0.624, 6.337, -14.805], [-6.164, 3.215, -14.774], [-2.072, 3.278, -13.379], [-4.018, 5.923, -13.362], [0.019, 7.28, -12.064], [-3.127, 8.134, -12.056], [-0.132, 4.615, -12.02], [0.149, 1.571, -12.013], [-1.546, 7.699, -10.387], [-1.782, 4.622, -10.334], [-4.373, 4.608, -10.326], [-1.498, 1.506, -10.362], [1.505, 4.645, -10.35], [-4.598, 6.177, -9.27], [-1.554, 3.055, -9.272], [-1.566, 6.178, -9.256], [-4.586, 3.055, -9.251], [1.54, 6.155, -9.23], [0.0, 3.078, -8.201], [-0.015, 6.157, -8.17], [-6.141, 3.077, -8.17], [-3.081, 6.185, -8.149], [-3.07, 3.048, -8.15], [-0.007, 4.612, -7.093], [0.008, 1.544, -7.093], [-3.077, 4.617, -7.086], [-0.0, 7.683, -7.061], [-3.076, 7.709, -7.06], [1.533, 4.621, -5.991], [-1.532, 1.535, -5.99], [-1.539, 4.615, -5.993], [-4.616, 4.62, -5.993], [-1.538, 7.696, -5.977], [-4.617, 3.082, -4.898], [1.539, 3.08, -4.902], [1.54, 6.157, -4.899], [-1.538, 3.077, -4.902], [-1.539, 6.153, -4.898], [0.0, 6.157, -3.81], [-3.079, 3.079, -3.81], [-3.079, 6.157, -3.81], [0.0, 0.0, -3.81], [0.0, 3.079, -3.81], [-3.079, 1.539, -2.721], [-3.079, 4.618, -2.721], [-3.079, 7.696, -2.721], [0.0, 1.539, -2.721], [0.0, 4.618, -2.721], [1.539, 4.618, -1.633], [-1.539, 1.539, -1.633], [-1.539, 4.618, -1.633], [-1.539, 7.696, -1.633], [-4.618, 4.618, -1.633], [1.539, 6.157, -0.544], [-1.539, 3.079, -0.544], [-1.539, 6.157, -0.544], [-4.618, 3.079, -0.544], [1.539, 3.079, -0.544], [-3.079, 6.157, 0.544], [0.0, 0.0, 0.544], [0.0, 3.079, 0.544], [0.0, 6.157, 0.544], [-3.079, 3.079, 0.544], [-3.079, 7.696, 1.633], [0.0, 1.539, 1.633], [0.0, 4.618, 1.633], [-3.079, 1.539, 1.633], [-3.079, 4.618, 1.633], [-1.539, 4.618, 2.721], [-1.539, 7.696, 2.721], [-4.618, 4.618, 2.721], [1.539, 4.618, 2.721], [-1.539, 1.539, 2.721], [-1.539, 6.157, 3.81], [-4.618, 3.079, 3.81], [1.539, 3.079, 3.81], [1.539, 6.157, 3.81], [-1.539, 3.079, 3.81], [0.0, 3.076, 4.9], [0.001, 6.153, 4.901], [-3.079, 3.074, 4.899], [-3.078, 6.154, 4.899], [-0.001, -0.001, 4.9], [-3.08, 4.611, 5.984], [-3.079, 7.693, 5.986], [0.001, 1.538, 5.992], [0.002, 7.691, 5.99], [0.0, 4.613, 5.991], [-1.539, 7.692, 7.075], [-4.614, 4.613, 7.08], [1.542, 4.605, 7.08], [-1.545, 4.608, 7.076], [-1.538, 1.535, 7.084], [-1.564, 6.148, 8.152], [1.548, 6.143, 8.165], [-4.601, 3.075, 8.166], [-4.618, 6.144, 8.176], [-1.538, 3.076, 8.179], [-0.021, 6.136, 9.21], [-6.133, 3.062, 9.249], [0.002, 3.059, 9.272], [-3.07, 3.086, 9.279], [-3.09, 6.154, 9.279], [-0.0, 4.611, 10.307], [-0.016, 7.667, 10.286], [0.013, 1.504, 10.35], [-3.076, 7.689, 10.367], [-3.082, 4.638, 10.414], [-1.57, 1.252, 11.38], [-1.478, 4.63, 11.454], [-1.522, 7.683, 11.401], [1.517, 4.857, 11.453], [-4.652, 4.631, 11.516], [-1.732, 2.906, 13.006], [-1.048, 6.212, 13.131], [1.076, 3.254, 13.146], [-4.498, 2.95, 13.222], [-3.073, 5.013, 14.48], [-0.511, 0.927, 14.41], [0.975, 4.536, 15.887], [-1.12, 7.653, 15.833], [-1.621, 1.122, 16.928], [-3.214, 5.948, 16.996], [-5.086, 3.927, 17.724], [-1.348, 3.846, 17.754], [0.201, 6.942, 19.392], [-3.606, 7.049, 19.453], [-4.726, 2.749, 20.255], [-0.127, 4.284, 20.268], [-0.474, 1.598, 21.063], [-2.808, 4.631, 21.096], [-1.242, 7.709, 22.761], [1.004, 4.649, 22.791], [-1.602, 1.191, 23.548], [-3.22, 5.779, 23.584]]}}], "notes_on_the_results": {"notes": ["the search could add or remove atoms at the chemical potentials given, as if from a reservoir, and the interface energy includes what that gained; had the two crystals been their only source, with pure elements left over, the same cells would give 1.63 J/m², or less if those elements reacted in turn"]}, "run_times": ["structure search with the learned potential PET-MAD (135 atoms): 485 s on 16 vCPUs (Intel Xeon).", "r²SCAN relaxation in our DFT code (135 atoms): 101 s on 16 vCPUs (AMD EPYC).", "r²SCAN single point in our DFT code (135 atoms): 242 s on 16 vCPUs (AMD EPYC)."]}